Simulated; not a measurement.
{"material": "amorphous Ge₀.₈Ta₀.₂O₂.₁ on 4H-SiC", "family": "amorphous insulators on GaN and silicon carbide", "design": {"channel": "4H-SiC", "host": "Ge", "guest": "Ta", "share": 0.2, "nitrogen": 0}, "what": "one cell of amorphous Ge₀.₈Ta₀.₂O₂.₁", "formula": "Ta8Ge32O84", "method": "Quenched from the melt with the learned potential PET-MAD, which also gave the vibrations, and relaxed with its cell in r²SCAN (our DFT code). The gap with vibrations is from one snapshot, so its difference from the gap at rest is noisy. A gap is at Γ. It passes over one filled level for every 20 anions, and up to as many empty ones that are spread over fewer than ten atoms. The optical permittivity is from r²SCAN in VASP.", "check_against_measurements": {"summary": "Barriers for holes were compared with 18 photoemission values from three groups, mostly of simple oxides on GaN. A change of insulator within one group's values was 0.63 eV off, against 1.03 eV for predicting no change, but among the metal oxides alone it was hardly better than predicting no change. Barriers for electrons failed the same check (1.6 eV off, no better than no change), and oxynitrides, the interface's own dipole and the other properties are unchecked.", "properties": {"barrier for holes": {"bar": "missed, with an error in a change of 0.63 eV, where 0.5 was allowed and predicting no change gives 1.03", "least_change_taken_as_resolved": "0.65 eV"}}, "failed": {"barrier for electrons": "an error in a change of 1.63 eV, against a bar of 0.50 and 1.60 for predicting no change"}}, "known_limit": "Against 12 measured cases on GaN and SiC, ten of this method's conduction edges were within about 0.8 eV, as often high as low. MgO's was about 3 eV too low, and that of an oxide of Al and Ti 1.5 eV too high. So a change in the barrier for electrons between insulators was no better than predicting none.", "caveats": ["By our own rule, a cell is partly crystallised if its cations' strongest Bragg peak is over half a perfect crystal's. Glassy ones have 0.15 to 0.4 of it, and some lie between.", "The hybrid's gaps of these glasses can miss those of real films by about 2 eV either way. Silica's is 9.9 eV against a measured 8.9 (Afanas'ev and Stesmans, 2000), and MgO's barriers on GaN are 2.3 eV for holes and 0.1 for electrons, against a measured 1.2 and 2.8 (Supardan and colleagues, 2019)."], "quench_ps": 14.7, "partly_crystallised": false, "density_g_cm3": 4.261, "optical_permittivity_zz": 2.712, "gap_ev": {"r2scan": 3.802, "hse06": 4.957, "dielectric_dependent_pbe0": 6.966, "dielectric_dependent_pbe0_with_vibrations": 6.519}, "cations": {"Ge": {"anions_around": 4.094, "median_bond_angstrom": 1.75}, "Ta": {"anions_around": 5.25, "median_bond_angstrom": 1.932}}, "largest_force_left_ev_angstrom": 0.06, "structure_from_learned_potential": {"lattice_angstrom": [[12.577, 0.0, 0.0], [0.0, 12.577, 0.0], [0.0, 0.0, 12.577]], "sites_fractional": [["O", 0.623, 0.108, 0.616], ["O", 0.5239, 0.8732, 0.5789], ["O", 0.0687, 0.5458, 0.6228], ["Ta", 0.5783, 0.2343, 0.6834], ["O", 0.0253, 0.8941, 0.5223], ["Ge", 0.134, 0.1012, 0.4753], ["Ge", 0.0192, 0.922, 0.8365], ["O", 0.696, 0.4812, 0.4866], ["O", 0.2714, 0.4794, 0.0997], ["O", 0.9414, 0.5421, 0.4386], ["Ge", 0.2951, 0.1268, 0.694], ["Ge", 0.9822, 0.1769, 0.7497], ["O", 0.4718, 0.3447, 0.699], ["Ta", 0.7528, 0.6716, 0.1128], ["O", 0.4765, 0.0568, 0.4781], ["O", 0.9124, 0.3689, 0.5735], ["Ge", 0.4023, 0.573, 0.4032], ["O", 0.5054, 0.8599, 0.357], ["Ge", 0.9543, 0.8353, 0.6226], ["O", 0.4098, 0.7582, 0.173], ["O", 0.3288, 0.3084, 0.9674], ["Ge", 0.6358, 0.59, 0.5515], ["Ge", 0.7217, 0.4113, 0.1777], ["O", 0.0702, 0.2506, 0.6686], ["Ge", 0.4765, 0.0272, 0.0681], ["Ge", 0.5989, 0.5154, 0.9764], ["Ge", 0.2919, 0.7213, 0.2443], ["O", 0.7005, 0.776, 0.8415], ["O", 0.3088, 0.6355, 0.96], ["O", 0.6487, 0.5438, 0.8508], ["O", 0.2597, 0.2121, 0.1632], ["O", 0.8131, 0.814, 0.1152], ["Ge", 0.8214, 0.2651, 0.5918], ["O", 0.5732, 0.0101, 0.9703], ["O", 0.186, 0.6587, 0.7825], ["O", 0.5932, 0.1811, 0.8209], ["O", 0.8324, 0.8856, 0.6705], ["Ge", 0.9802, 0.4103, 0.4566], ["O", 0.3189, 0.3445, 0.3099], ["O", 0.5609, 0.2934, 0.4812], ["O", 0.2943, 0.0201, 0.7831], ["O", 0.6247, 0.699, 0.4659], ["Ge", 0.0914, 0.5601, 0.7577], ["Ge", 0.6239, 0.6698, 0.79], ["Ge", 0.3805, 0.4111, 0.0451], ["Ge", 0.5149, 0.7865, 0.4736], ["O", 0.9263, 0.4168, 0.0037], ["Ta", 0.2627, 0.9643, 0.9153], ["O", 0.8094, 0.3066, 0.1582], ["O", 0.1733, 0.2162, 0.4095], ["O", 0.4537, 0.1545, 0.1038], ["O", 0.3515, 0.5464, 0.7362], ["O", 0.3375, 0.4817, 0.4863], ["O", 0.3664, 0.952, 0.027], ["O", 0.2503, 0.3796, 0.617], ["Ge", 0.3885, 0.2465, 0.2082], ["O", 0.4647, 0.4881, 0.9653], ["Ge", 0.0144, 0.6276, 0.5211], ["Ge", 0.8438, 0.172, 0.1538], ["Ta", 0.3921, 0.4538, 0.6355], ["O", 0.1983, 0.698, 0.1451], ["O", 0.2521, 0.8145, 0.3321], ["O", 0.3588, 0.2555, 0.5057], ["O", 0.4323, 0.1344, 0.6629], ["O", 0.1224, 0.9099, 0.9287], ["O", 0.8985, 0.1251, 0.2725], ["Ge", 0.6044, 0.4081, 0.408], ["O", 0.7608, 0.5476, 0.2007], ["O", 0.7944, 0.2069, 0.4677], ["O", 0.8647, 0.1661, 0.6793], ["O", 0.8968, 0.8832, 0.8905], ["O", 0.7332, 0.0046, 0.826], ["O", 0.2052, 0.0923, 0.596], ["Ta", 0.1657, 0.8474, 0.4592], ["O", 0.3125, 0.8271, 0.8529], ["O", 0.1176, 0.3023, 0.0173], ["O", 0.4096, 0.6934, 0.4736], ["Ge", 0.1721, 0.3288, 0.7207], ["Ge", 0.985, 0.2906, 0.9848], ["O", 0.3221, 0.5945, 0.2941], ["O", 0.6447, 0.77, 0.1985], ["Ge", 0.5146, 0.0121, 0.6099], ["O", 0.5168, 0.5068, 0.3604], ["O", 0.4633, 0.1819, 0.3056], ["O", 0.5131, 0.5299, 0.5868], ["O", 0.4871, 0.6941, 0.8036], ["O", 0.5227, 0.9699, 0.7494], ["Ge", 0.5178, 0.8208, 0.2271], ["Ge", 0.9124, 0.1902, 0.393], ["O", 0.9357, 0.1782, 0.0504], ["Ta", 0.3312, 0.6845, 0.8246], ["Ge", 0.2127, 0.5952, 0.0546], ["Ge", 0.6008, 0.0396, 0.8388], ["Ge", 0.4636, 0.1899, 0.4425], ["O", 0.2544, 0.8495, 0.565], ["O", 0.8583, 0.6226, 0.0186], ["O", 0.0291, 0.0542, 0.7906], ["O", 0.9619, 0.2679, 0.8514], ["Ge", 0.961, 0.5446, 0.962], ["O", 0.7561, 0.9359, 0.3032], ["O", 0.9193, 0.7063, 0.5847], ["Ge", 0.2329, 0.2256, 0.0276], ["O", 0.4527, 0.3578, 0.1497], ["O", 0.222, 0.1019, 0.9684], ["O", 0.6598, 0.4173, 0.0524], ["O", 0.2586, 0.2342, 0.7755], ["O", 0.9463, 0.3211, 0.3558], ["Ge", 0.7872, 0.8794, 0.8023], ["O", 0.1652, 0.9925, 0.4012], ["O", 0.1097, 0.6998, 0.4561], ["O", 0.6593, 0.3614, 0.2906], ["O", 0.9954, 0.1251, 0.484], ["Ta", 0.7237, 0.9263, 0.1717], ["O", 0.7584, 0.0661, 0.1199], ["O", 0.0419, 0.8335, 0.733], ["Ta", 0.249, 0.341, 0.4362], ["O", 0.1395, 0.4348, 0.8035], ["O", 0.6295, 0.6398, 0.0377], ["O", 0.1183, 0.4198, 0.4469], ["O", 0.5538, 0.9462, 0.1641], ["O", 0.9695, 0.5746, 0.8266], ["O", 0.704, 0.3097, 0.6558], ["O", 0.0856, 0.5801, 0.0081], ["O", 0.6851, 0.6452, 0.6675]]}, "structure_after_r2scan": {"lattice_angstrom": [[12.52, -0.122, 0.146], [-0.122, 12.17, 0.032], [0.146, 0.032, 13.088]], "sites_fractional": [["O", 0.6103, 0.1046, 0.614], ["O", 0.5243, 0.8654, 0.5763], ["O", 0.0694, 0.5576, 0.6329], ["Ta", 0.5672, 0.2302, 0.6825], ["O", 0.0569, 0.9242, 0.5351], ["Ge", 0.1044, 0.0806, 0.4944], ["Ge", 0.0209, 0.9245, 0.8431], ["O", 0.6909, 0.4721, 0.4715], ["O", 0.2687, 0.4786, 0.0943], ["O", 0.9418, 0.5582, 0.4562], ["Ge", 0.2764, 0.1141, 0.6943], ["Ge", 0.9564, 0.1852, 0.7763], ["O", 0.4586, 0.3396, 0.6863], ["Ta", 0.7658, 0.6794, 0.1121], ["O", 0.4678, 0.0487, 0.4791], ["O", 0.9085, 0.3731, 0.5803], ["Ge", 0.3977, 0.5643, 0.3952], ["O", 0.524, 0.8636, 0.3559], ["Ge", 0.9733, 0.8619, 0.6282], ["O", 0.4278, 0.7417, 0.1859], ["O", 0.3462, 0.3161, 0.9621], ["Ge", 0.6333, 0.5782, 0.5437], ["Ge", 0.7277, 0.4147, 0.1766], ["O", 0.0462, 0.2688, 0.7063], ["Ge", 0.4665, 0.0152, 0.0648], ["Ge", 0.6132, 0.519, 0.9812], ["Ge", 0.2996, 0.7161, 0.2427], ["O", 0.7116, 0.7647, 0.815], ["O", 0.3187, 0.6298, 0.9503], ["O", 0.6601, 0.5323, 0.8557], ["O", 0.2414, 0.2231, 0.1404], ["O", 0.8238, 0.8278, 0.113], ["Ge", 0.8131, 0.2678, 0.6002], ["O", 0.5615, 0.0141, 0.9648], ["O", 0.1951, 0.6707, 0.7825], ["O", 0.5814, 0.1769, 0.8142], ["O", 0.8516, 0.9151, 0.6746], ["Ge", 0.9751, 0.4194, 0.4665], ["O", 0.2882, 0.322, 0.3079], ["O", 0.5487, 0.2848, 0.4605], ["O", 0.2666, 0.0012, 0.7761], ["O", 0.6293, 0.6985, 0.4709], ["Ge", 0.0983, 0.5694, 0.7612], ["Ge", 0.6355, 0.6497, 0.7789], ["Ge", 0.3868, 0.4125, 0.0528], ["Ge", 0.5182, 0.7854, 0.4683], ["O", 0.9638, 0.4232, 0.0165], ["Ta", 0.2672, 0.9496, 0.9109], ["O", 0.8259, 0.3192, 0.1564], ["O", 0.1365, 0.214, 0.4405], ["O", 0.4322, 0.1404, 0.1088], ["O", 0.3484, 0.5477, 0.7184], ["O", 0.3283, 0.4733, 0.4782], ["O", 0.3639, 0.9261, 0.026], ["O", 0.236, 0.3738, 0.6182], ["Ge", 0.3646, 0.2359, 0.2075], ["O", 0.4765, 0.5016, 0.9889], ["Ge", 0.0205, 0.6411, 0.5348], ["Ge", 0.8609, 0.1821, 0.1652], ["Ta", 0.3798, 0.4479, 0.6219], ["O", 0.2168, 0.706, 0.1388], ["O", 0.2613, 0.8191, 0.3227], ["O", 0.3443, 0.2484, 0.4999], ["O", 0.4143, 0.1203, 0.66], ["O", 0.1234, 0.9028, 0.9307], ["O", 0.8874, 0.132, 0.2862], ["Ge", 0.5993, 0.4009, 0.3932], ["O", 0.7664, 0.5538, 0.2006], ["O", 0.7814, 0.2108, 0.4814], ["O", 0.8501, 0.1726, 0.6937], ["O", 0.8955, 0.8743, 0.8851], ["O", 0.7251, 0.9995, 0.8294], ["O", 0.1722, 0.0998, 0.6111], ["Ta", 0.1956, 0.8569, 0.4533], ["O", 0.3382, 0.8246, 0.8455], ["O", 0.128, 0.2757, 0.9529], ["O", 0.4093, 0.6932, 0.4531], ["Ge", 0.1687, 0.3285, 0.7316], ["Ge", 0.9945, 0.2866, 0.9892], ["O", 0.3085, 0.5855, 0.2972], ["O", 0.6565, 0.7696, 0.1983], ["Ge", 0.5005, 0.0049, 0.6086], ["O", 0.5118, 0.5012, 0.3473], ["O", 0.4315, 0.1629, 0.3032], ["O", 0.5035, 0.5244, 0.5662], ["O", 0.4996, 0.6754, 0.7954], ["O", 0.5157, 0.9605, 0.7461], ["Ge", 0.5309, 0.8196, 0.2316], ["Ge", 0.898, 0.1929, 0.4049], ["O", 0.9763, 0.1901, 0.0878], ["Ta", 0.3439, 0.6773, 0.8186], ["Ge", 0.2232, 0.6021, 0.0485], ["Ge", 0.5903, 0.0311, 0.835], ["Ge", 0.4468, 0.1803, 0.4337], ["O", 0.2937, 0.8717, 0.545], ["O", 0.8731, 0.6264, 0.0229], ["O", 0.0184, 0.0647, 0.8132], ["O", 0.9129, 0.2524, 0.8869], ["Ge", 0.9774, 0.5541, 0.9642], ["O", 0.7532, 0.9485, 0.2931], ["O", 0.9303, 0.7328, 0.5882], ["Ge", 0.2445, 0.2252, 0.0067], ["O", 0.4403, 0.352, 0.1598], ["O", 0.2593, 0.0952, 0.957], ["O", 0.6694, 0.4174, 0.0555], ["O", 0.2559, 0.2285, 0.7737], ["O", 0.9361, 0.329, 0.3704], ["Ge", 0.7925, 0.8817, 0.7947], ["O", 0.1753, 0.0046, 0.4036], ["O", 0.1228, 0.7155, 0.4747], ["O", 0.6597, 0.3554, 0.2808], ["O", 0.9659, 0.1077, 0.4885], ["Ta", 0.7288, 0.9381, 0.166], ["O", 0.7752, 0.0797, 0.1158], ["O", 0.0558, 0.8495, 0.7348], ["Ta", 0.2303, 0.3311, 0.4366], ["O", 0.1517, 0.4453, 0.8064], ["O", 0.6497, 0.6502, 0.0304], ["O", 0.1134, 0.4326, 0.4521], ["O", 0.557, 0.9443, 0.1563], ["O", 0.9769, 0.5787, 0.8325], ["O", 0.6907, 0.3147, 0.6539], ["O", 0.0985, 0.6123, 0.9984], ["O", 0.6883, 0.6078, 0.6609]]}, "run_times": ["r²SCAN and HSE06 on the channel's crystal in our DFT code (8 atoms): 8 s on 16 vCPUs (Intel Xeon).", "melt, quench and vibrations of the glass with PET-MAD, 6 runs (124 atoms): 3,157 to 3,277 s each on 4 vCPUs (AMD EPYC).", "r²SCAN relaxation of the glass in our DFT code, 6 runs (124 atoms): 224 to 612 s each on 16 vCPUs (AMD EPYC).", "levels of the glass in our DFT code, once with HSE06 and twice with dielectric-dependent PBE0, 6 runs (124 atoms): 519 to 824 s each on 16 vCPUs (AMD EPYC).", "melt and quench of the insulator on the channel with PET-MAD, 10 runs (273 atoms): 649 to 1,565 s each on 16 vCPUs (AMD EPYC, Intel Xeon).", "r²SCAN relaxation of the stack in our DFT code, 10 runs (369 atoms): 189 to 391 s each on 16 vCPUs (AMD EPYC, Intel Xeon)."]}